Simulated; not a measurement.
{"formula": "Cs2S2O8", "space_group": "P2_1/c", "property": "relaxed structure and formation energy", "method": {"name": "r²SCAN", "program": "dft", "known_error": "On oxides and halides in our tests, it missed measured formation enthalpies by 0.07 eV per atom and volumes by 1% on average. Its competing phases and elements may have used one too. Put on one zero, their energies agreed within 0.13 meV per atom in nine of ten, but about one magnetic run in fifty ended in another state."}, "notes": ["A learned potential took the relaxation's first steps, and DFT finished it. No distortion of lower symmetry was looked for, except any that an order of spins or orbitals brings, so the crystal may be unstable against one.", "The hull is built from a list of measured and predicted phases of these elements, in the same method. Most of those were relaxed by a learned potential and then loosely by DFT, which in a few left the potential's cell as it was.", "A label such as O1 counts that element's sites, in the structure's order.", "The formation energy is relative to bcc Cs, orthorhombic S₈ and O₂ molecules.", "The gap in r²SCAN is typically 20 to 30% too narrow, by our tests."], "caution": "Some of these results are doubtful; see the notes after them.", "structure": {"cell": {"a": 6.466, "b": 8.428, "c": 9.923, "beta": 125.42}, "sites": [["Cs", "4e", 0.0871, 0.1232, 0.354], ["S", "4e", 0.4256, 0.6353, 0.6343], ["O", "4e", 0.2536, 0.5766, 0.6707], ["O", "4e", 0.3097, 0.1448, 0.7264], ["O", "4e", 0.3374, 0.7286, 0.025], ["O", "4e", 0.4117, 0.0184, 0.0231]], "relaxed_in": "r²SCAN", "before_relaxation": {"source": "a calculated one from the Materials Project", "space_group": "P2_1/c", "cell": {"a": 6.669, "b": 8.548, "c": 9.928, "beta": 123.33}, "sites": [["Cs", "4e", 0.0774, 0.1196, 0.3469], ["S", "4e", 0.4371, 0.6424, 0.6403], ["O", "4e", 0.2741, 0.5859, 0.6833], ["O", "4e", 0.31, 0.1502, 0.728], ["O", "4e", 0.3528, 0.7217, 0.0337], ["O", "4e", 0.4152, 0.0131, 0.0281]]}}, "values": {"formation_energy_eV_per_atom": -1.594, "energy_above_hull_meV_per_atom": 66, "cohesive_energy_eV_per_atom": 4.09, "band_gap_eV": 4.58, "gap_is_direct": true, "least_direct_gap_eV": 4.58, "density_g_per_cm3": 3.45, "volume_Å3_per_atom": 18.36, "magnetic_order": "none", "dimensions_of_bonding": 3, "is_polar": false, "nearest_neighbours_Å": {"S–O": 1.44, "O–O": 1.49, "Cs–O": 3.09}, "neighbours": {"Cs": "12 O at 3.09 to 3.74 Å [1 more O at 4.16 Å]", "S": "4 O (1 at 1.44, 2 at 1.45 and 1 at 1.67 Å)", "O1": "1 S at 1.44 Å and 2 Cs at 3.09 and 3.27 Å", "O2": "1 S at 1.45 Å and 3 Cs (2 at 3.10 and 1 at 3.15 Å)", "O3": "1 S at 1.45 Å and 4 Cs at 3.30 to 3.69 Å", "O4": "1 O at 1.49 Å, 1 S at 1.67 Å (O–O–S 107°) and 2 Cs at 3.44 and 3.50 Å"}, "shortest_distances_of_other_pairs_Å": {"Cs–S": 3.7}, "lowest_mixture_of_other_formulas": [{"formula": "Cs2S2O7", "space_group": "P-1", "share_of_atoms": 0.917, "formation_energy_eV_per_atom": -1.809, "structure_is_by_analogy": true}, {"formula": "O2", "space_group": "C2/m", "share_of_atoms": 0.083, "formation_energy_eV_per_atom": -0.028, "structure_is_from": "the Materials Project"}], "energy_above_that_mixture_meV_per_atom": 66}, "measured": ["Measured: density 3.47 g/cm³ (monoclinic).", "Measured: volume 18.15 Å³/atom (diffraction)."], "notes_on_the_results": {"notes": ["Learned potentials relaxed some other structures of this formula and put them higher, and DFT didn't calculate them, so one may still be lower.", "No moments survive from a start with parallel spins.", "The band gap is direct, at a point near k = (0.42, 0, −0.29). The valence bands are as high at Γ, to within 0.01 eV. The conduction bands are as low at the zone-boundary point k = (0.5, 0, 0), to within 0.01 eV. Here k is in the reciprocal axes of the conventional cell."]}, "run_times": {"relaxation_and_ground_state": ["The learned potential PET-MAD, first guess at the structure, which DFT may not use (24 atoms): 16 s on 4 vCPUs (AMD EPYC).", "r²SCAN single point, 2 runs (24 atoms): 10 s (24 k-points, spin-polarised) and 12 s (90 k-points) on 16 vCPUs (AMD EPYC).", "r²SCAN relaxation (24 atoms, 24 k-points, 7 steps): 15 s on 16 vCPUs (AMD EPYC).", "r²SCAN single point with band energies, 2 runs (24 atoms, 24 k-points): 17 s (bands at 23 k-points) and 18 s (bands at 74 k-points) on 16 vCPUs (AMD EPYC).", "Together these used 20 vCPU-minutes."]}}